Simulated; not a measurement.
{"formula": "LiCoO2", "space_group": "R-3m", "property": "the optical frequencies, with the atoms that move in each", "method": {"name": "lattice dynamics at Γ, starting from the crystal as relaxed in PBE0", "program": "our DFT code", "run_in": "PBE0", "as_run": ["Our DFT code calculated the vibrations at Γ by perturbation theory in PBE0, for the relaxed crystal."], "in_general": "The harmonic frequencies at the zone centre of the primitive cell are calculated in the ground state's own method and magnetic order, for a metal or an insulator. They leave out the longitudinal shift, anharmonicity and the rest of the zone, so they can't show that a crystal is stable. Against 15 or more crystals' measurements, r²SCAN's and HSE06's highest frequency was typically 2 or 3% off, more if soft. Our DFT code gives the force constants, or VASP the forces on displaced atoms, from which our own scripts take them. The scripts impose the crystal's symmetry and the acoustic sum rule, and find the modes."}, "notes": ["Our DFT code calculated the vibrations at Γ by perturbation theory in PBE0, for the relaxed crystal."], "values": {"lowest_optical_vibration_at_Γ_in_cm⁻¹": 232, "highest_vibration_at_Γ_without_the_longitudinal_shift_in_cm⁻¹": 633}, "structure": {"cell": {"a": 2.797, "c": 14.002}, "sites": [["Li", "3a", 0, 0, 0], ["Co", "3b", 0, 0, 0.5], ["O", "6c", 0, 0, 0.239]], "relaxed_in": "PBE0", "starting_structure": "a measured one from the Crystallography Open Database"}, "notes_on_the_results": {"notes": ["Optical vibrations at Γ in cm⁻¹, each with the element that has the largest share of its kinetic energy: 232 (×2, 93% Li), 404 (87% Li), 520 (×2, 100% O), 567 (×2, 65% O), 629 (100% O), 633 (55% O). In a polar crystal these are the transverse frequencies.", "Each element's frequency in cm⁻¹, if one of its atoms moved in every primitive cell, all in step, with the other atoms held, as a root mean square over sites and directions: Li 298, Co 359 and O 516. That leaves out the forces between an atom and its own copies, the nearest 2.8 Å away, so an atom that moved alone could be far faster. The root mean square of all the frequencies at Γ, with the three acoustic ones as zero, is 433 cm⁻¹."]}, "run_times": {"this_calculation": ["Our DFT code, PBE0 DFPT Γ-point phonons with their ground state (4 atoms, 500 k-points): 3.0 min on 16 vCPUs (Intel Xeon)."]}}